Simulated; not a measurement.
{"formula": "Mg2ZnWN4", "space_group": "I-42m", "property": "lattice thermal conductivity", "of": {"temperature_K": 600}, "method": {"name": "the phonons' Boltzmann equation with three-phonon, four-phonon and isotope scattering, and wave-like tunnelling between branches, on forces from r²SCAN", "program": "The DFT code, phono3py 4.13 and FourPhonon 1.3, with our own scripts for the force constants", "known_error": "In our test of r²SCAN near 300 K on 44 crystals that are bonded in three dimensions, it lay typically 13% above single crystals' measured values and 50% above polycrystals', and one in ten was off by a factor of 2."}, "notes": ["Mg and Zn are ordered here on sites with like surroundings, over which a real sample may mix them at random. The conductivity is the ordered model's. Scattering by disorder is left out, so the disordered alloy's may be several times lower, above all where it mixes unlike masses.", "The conductivity is a mean over directions, for the perfect lattice as it is at 0 K, whether or not that survives to this temperature.", "The force constants were fitted to the forces in 140 randomly displaced supercells, with Born charges found by perturbation theory with r²SCAN.", "The strongest bonds set the cubic forces' share, which says little of a loosely held atom.", "The carriers' medians are weighted by the heat that each mode carries, and that of the free path needn't be the product of the other two. These medians follow whichever modes still carry the heat, so more scattering can raise them.", "Branches are counted from the lowest at each wavevector.", "The phonons' mesh has 1,210 wavevectors, and a listed mode's share of the heat is that of all its equivalent wavevectors together. The modes nearest Γ also stand for the longer waves that the mesh misses, so their shares, and those of the lowest frequencies, depend on the mesh.", "Tunnelling between branches is in the conductivity, and is left out of the shares of the heat and of the medians.", "Wavevectors q are in the reciprocal axes of the conventional cell.", "The values leave out spin–orbit coupling.", "The remaining notes are on the crystal's structure and ground state.", "The gap in r²SCAN is typically 20 to 30% too narrow, by our tests."], "structure": {"cell": {"a": 4.647, "c": 9.357}, "sites": [["Mg", "4d", 0, 0.5, 0.25], ["Zn", "2a", 0, 0, 0], ["W", "2b", 0, 0, 0.5], ["N", "8i", 0.2319, 0.2319, 0.3842]], "relaxed_in": "r²SCAN", "starting_structure": "a calculated one from the Alexandria database"}, "values": {"conductivity_W_per_m_K": 17, "conductivity_by_axis_W_per_m_K": {"a": 19, "b": 19, "c": 14}, "isotopically_pure_conductivity_W_per_m_K": 17, "conductivity_in_100_nm_grains_W_per_m_K": 9.3, "conductivity_by_axis_within_one_100_nm_grain_W_per_m_K": {"a": 10, "b": 10, "c": 7.2}, "frequency_below_which_heat_is_carried_in_100_nm_grains_cm-1": {"50%": 91, "90%": 239}, "percent_of_heat_by_the_lowest_three_branches_in_100_nm_grains": 81, "lattice_thermal_diffusivity_mm2_per_s": 5.8, "isochoric_heat_capacity_MJ_per_m3_K": 2.98, "heat_carriers": {"median_free_path_nm": 76, "median_speed_km_per_s": 3.4, "median_lifetime_ps": 21, "percent_of_heat_capacity_that_carries_half_the_heat": 1.2}, "frequency_below_which_heat_is_carried_cm-1": {"50%": 73, "90%": 149}, "percent_of_heat_by_frequency_cm-1": {"0 to 25": 11, "25 to 50": 17, "50 to 75": 23, "75 to 100": 23, "100 to 125": 14, "125 to 150": 2, "150 to 175": 1, "175 to 200": 1, "200 to 225": 2, "225 to 250": 2, "over 250": 4}, "percent_of_heat_by_branch": {"1": 36, "2": 33, "3": 21, "4": 1, "5": 0, "6": 0, "7 to 24": 9}, "modes_that_carry_the_most_heat": [{"branch": 2, "at": "q = (1/11, 0, 0)", "equivalent_wavevectors": 4, "frequency_cm-1": 24, "speed_km_per_s": 3.7, "lifetime_ps": 220, "percent_of_heat": 4.3}, {"branch": 3, "at": "q = (1/11, 0, 1/5)", "equivalent_wavevectors": 8, "frequency_cm-1": 59, "speed_km_per_s": 5.9, "lifetime_ps": 40, "percent_of_heat": 3.6}, {"branch": 1, "at": "q = (1/11, 0, 0)", "equivalent_wavevectors": 4, "frequency_cm-1": 23, "speed_km_per_s": 3.6, "lifetime_ps": 190, "percent_of_heat": 3.6}, {"branch": 3, "at": "q = (1/11, 0, 0)", "equivalent_wavevectors": 4, "frequency_cm-1": 37, "speed_km_per_s": 5.7, "lifetime_ps": 64, "percent_of_heat": 2.9}, {"branch": 3, "at": "q = (0, 0, 1/5)", "equivalent_wavevectors": 2, "frequency_cm-1": 42, "speed_km_per_s": 5.8, "lifetime_ps": 76, "percent_of_heat": 2.1}, {"branch": 2, "at": "q = (2/11, 1/11, 1/5)", "equivalent_wavevectors": 16, "frequency_cm-1": 54, "speed_km_per_s": 3.4, "lifetime_ps": 41, "percent_of_heat": 1.8}, {"branch": 3, "at": "q = (1/11, 1/11, 0)", "equivalent_wavevectors": 4, "frequency_cm-1": 57, "speed_km_per_s": 6.0, "lifetime_ps": 35, "percent_of_heat": 1.6}, {"branch": 2, "at": "q = (1/11, 0, 1/5)", "equivalent_wavevectors": 8, "frequency_cm-1": 38, "speed_km_per_s": 3.9, "lifetime_ps": 36, "percent_of_heat": 1.4}], "heat_capacity_weighted_anharmonic_linewidth_percent_of_frequency": 2.5, "cubic_forces_at_classical_thermal_displacements_percent_of_harmonic": 21, "four_phonon_percent_of_heat_carrying_phonons_scattering": 9, "tunnelling_percent_of_conductivity": 2}, "ground_state": {"method": "r²SCAN", "program": "dft", "energy_above_hull_meV_per_atom": 32, "magnetic_order": "none"}, "notes_on_the_results": {"notes": ["The conductivity would be 10% higher without four-phonon scattering, and unchanged in the relaxation-time approximation.", "Our own correction for the longest sound waves, which phono3py's mesh samples poorly, gives 11% of the conductivity.", "The grains' walls are taken to scatter every phonon. The conductivity in grains includes 0.33 W/(m K) of tunnelling, which was calculated again with the walls' scattering added to the modes' widths. The values by axis within one grain include tunnelling.", "By the fitted force constants, the lowest optical mode at Γ is 155 cm⁻¹, moving the atoms mostly along c, with 77% of its kinetic energy on Zn and 22% on W; and the lowest mode of the waves that double the cell, at the zone-boundary point q = (0, 0, 1), is 97 cm⁻¹, moving the atoms mostly perpendicular to c, with 54% of its kinetic energy on W, 34% on Zn and 10% on N. A mode can be low because its atoms are heavy, so these shares needn't show which atom is held most loosely.", "A separate calculation of its harmonic spectrum, by frozen waves, found no imaginary mode at its own wavevectors."]}, "run_times": {"this_property": ["Drawing of randomly displaced supercells: 1 s on 4 vCPUs (AMD EPYC).", "r²SCAN single point, 142 runs: from 6 s (24 atoms, 9 k-points) to 22 s (40 atoms, 12 k-points) on 4 vCPUs (AMD EPYC), summing to 30 min.", "r²SCAN single point, 2 runs (40 atoms, 16 k-points): 8 s each on 16 vCPUs (AMD EPYC).", "r²SCAN DFPT permittivity and Born charges with their ground state (8 atoms, 128 k-points, further k-points of its own for the field's response): 12 s on 4 vCPUs (AMD EPYC).", "phono3py and FourPhonon, phonon Boltzmann transport with three-phonon scattering and randomly sampled four-phonon processes, after a fit of force constants to given forces (8 atoms, 1,210 three-phonon q-points): 3.4 min on 16 vCPUs (AMD EPYC).", "Together these used 3.0 vCPU-hours."]}}